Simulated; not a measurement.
{"formula": "Sr6SeS5", "space_group": "C2/m", "property": "point defect", "of": {"defect": "Se vacancy"}, "method": {"name": "HSE06 supercell at one k-point, with the atoms held where r²SCAN+rVV10 left them after a search in PBEsol, and corrected for its size", "program": "VASP 6.6.1, with our DFT code for the band gap and the permittivities, and pydefect 0.10.1 for the correction", "known_error": "Seven anion vacancies' levels were 0.5 eV from measured ones on average."}, "notes": ["Charges from +2 to 0 were calculated, in a supercell of 48 atoms whose images lie 11.3 Å apart. There, at one mean-value k-point, away from Γ, VASP relaxed six defect structures with PBEsol, and then, with r²SCAN+rVV10, the best at each charge that the defect held. A relaxation stops, often at its first step in the second functional, once it is predicted to gain under 4 meV more in the first or 8 meV in the second, and that gain is counted. One that runs out of steps may have up to 50 meV left. The size correction (after Kumagai and Oba) uses a static permittivity of 10.3.", "The remaining notes are on the crystal's structure and ground state.", "The gap in r²SCAN+rVV10 is typically 20 to 30% too narrow, by our tests."], "caution": "Some of these results are doubtful; see the notes after them.", "structure": {"cell": {"a": 7.416, "b": 12.844, "c": 7.414, "beta": 109.48}, "sites": [["Sr", "4i", 0.2543, 0, 0.7466], ["Sr", "8j", 0.2464, 0.3306, 0.7477], ["Se", "2a", 0, 0, 0], ["S", "2d", 0, 0.5, 0.5], ["S", "4g", 0, 0.3333, 0], ["S", "4h", 0, 0.1659, 0.5]], "relaxed_in": "r²SCAN+rVV10", "starting_structure": "a calculated one from the Alexandria database"}, "values": {"host_band_gap_eV": 3.35, "stable_charges": [2, 1, 0], "further_charges_may_be_stable": true, "transition_levels": [{"charges": "+2/+1", "above_valence_band_eV": 1.65, "below_conduction_band_eV": 1.71}, {"charges": "+1/0", "above_valence_band_eV": 2.81, "below_conduction_band_eV": 0.54}]}, "ground_state": {"method": "r²SCAN+rVV10", "program": "our DFT code", "energy_above_hull_meV_per_atom": 4, "magnetic_order": "none"}, "notes_on_the_results": {"notes": ["VASP then ran HSE06 on three of the defect's structures and on the perfect cell, with the atoms held. Those are the states that were stable in r²SCAN or might become so, and the hybrid hasn't tested any other charge. The valence-band top is the perfect cell's highest level, moved by r²SCAN's step from its k-point to the true top, and the gap of 3.4 eV is HSE06's by our DFT code.", "As the Fermi level rises through the gap, the defect's charge goes from +2 to +1, then 0. (+2/+1) lies 1.65 eV above the valence-band top and 1.71 eV below the conduction-band bottom. (+1/0) lies 2.81 eV above the valence-band top and 0.54 eV below the conduction-band bottom. No negative state was found to be stable in the gap.", "Counting from the valence-band top, the study from r²SCAN+rVV10's energies, in the same gap, has (+2/+1) at 1.52 eV; (+1/0) at 2.83 eV.", "At a charge of +2, its 6 nearest Sr (at first 3.07 Å away) move about 0.15 Å outwards. At a charge of +1, with one unpaired electron and 66% of the atoms' spin on six Sr, its 6 nearest Sr (at first 3.07 Å away) move about 0.05 Å outwards. At a charge of 0, its 6 nearest Sr (at first 3.07 Å away) move about 0.05 Å inwards.", "No run was made at a negative charge, since the search stops where PBEsol shows no level of the defect's own for more electrons, so such a state isn't ruled out.", "HSE06 often makes so wide a gap too narrow, by a few tenths of an eV or, in the widest, by over 2 eV, so levels may lie further from one edge or both than is given, and one just inside the true gap may be missed."]}, "run_times": {"this_property": ["Our DFT code, r²SCAN single point, 2 runs (12 atoms): 9 s (3×3×3 k-mesh) and 21 s (5×5×5 k-mesh) on 4 vCPUs (AMD EPYC).", "Our DFT code, r²SCAN single point with band energies (12 atoms, 3×3×3 k-mesh, bands at 77 k-points): 9 s on 16 vCPUs (AMD EPYC).", "Our DFT code, r²SCAN single point with band energies, 2 runs (12 atoms, 3×3×3 k-mesh): 11 s (bands at 17 k-points) and 13 s (bands at 18 k-points) on 4 vCPUs (AMD EPYC).", "Our DFT code, HSE06 single point with band energies, 2 runs (12 atoms, 3×3×3 k-mesh): 45 s (bands at 3 k-points) and 54 s (bands at 1 k-point) on 16 vCPUs (AMD EPYC).", "Our DFT code, r²SCAN single point with band energies (12 atoms, 4×4×4 k-mesh, bands at 4 k-points): 11 s on 4 vCPUs (AMD EPYC).", "Our DFT code, r²SCAN DFPT Γ-point phonons, permittivity and Born charges with their ground state (12 atoms, 3×3×3 k-mesh, further k-points of its own for the field's response): 36 s on 16 vCPUs (AMD EPYC).", "pydefect, finite-size charge corrections, 8 runs: 2 s each on 4 vCPUs, summing to 16 s.", "Its runs, timed or not, include those on the perfect crystal, and the semilocal search for the defect's structures."]}}